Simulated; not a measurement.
{"formula": "V3PtC", "space_group": "Pm-3m", "property": "magnetic ordering temperature, exchange couplings and magnons", "method": {"name": "r²SCAN linear response, with a classical Monte Carlo", "program": "The DFT code and UppASD 6.0.2"}, "notes": ["The spins are turned slightly, with all the electrons free to relax, and the energy is mapped on E = −Σ J e·e over pairs of unit vectors, so a positive J favours parallel spins.", "The model leaves out anisotropy, which can hold a collinear order against a small gain.", "The Curie–Weiss temperature is much rougher than an ordering temperature, and can have the wrong sign where couplings compete.", "A coupling's neighbours are the number of such pairs that an atom of its first site has, on average.", "The values leave out spin–orbit coupling.", "The remaining notes are on the crystal's structure and ground state.", "r²SCAN can give a metal moments that are too large, or that the real one lacks, and can choose the wrong order."], "caution": "Some of these results are doubtful; see the notes after them.", "structure": {"cell": {"a": 3.963}, "sites": [["V", "3c", 0, 0.5, 0.5], ["Pt", "1a", 0, 0, 0], ["C", "1b", 0.5, 0.5, 0.5]], "relaxed_in": "r²SCAN", "starting_structure": "a calculated one from the Alexandria database"}, "values": {"neel_temperature_K": null, "mean_field_temperature_K": null, "curie_weiss_temperature_K": -34, "model_keeps_the_order": false, "magnon_bandwidth_meV": null, "mean_spins_with_what_they_induce_μB": {"V": 0.88}, "chief_couplings": [{"pair": "V–V", "distance_Å": 2.8, "neighbours": 5.33, "spins": "parallel", "J_meV": 7.6}, {"pair": "V–V", "distance_Å": 2.8, "neighbours": 2.67, "spins": "opposed", "J_meV": 3.6}, {"pair": "V–V", "distance_Å": 3.96, "neighbours": 6, "spins": "33% opposed", "J_meV": {"from": -6.2, "to": 3.4}}, {"pair": "V–V", "distance_Å": 4.85, "neighbours": 16, "spins": "67% opposed", "J_meV": -1.2}, {"pair": "V–V", "distance_Å": 5.6, "neighbours": 12, "spins": "67% opposed", "J_meV": {"from": -2.5, "to": -0.4}}, {"pair": "V–V", "distance_Å": 6.27, "neighbours": 16, "spins": "33% opposed", "J_meV": {"from": -1.1, "to": -0.6}}, {"pair": "V–V", "distance_Å": 7.41, "neighbours": 32, "spins": "67% opposed", "J_meV": {"from": -0.4, "to": -0.12}}, {"pair": "V–V", "distance_Å": 7.93, "neighbours": 2.67, "spins": "parallel", "J_meV": -1.3}, {"pair": "V–V", "distance_Å": 7.93, "neighbours": 1.33, "spins": "parallel", "J_meV": -0.8}, {"pair": "V–V", "distance_Å": 7.93, "neighbours": 2, "spins": "parallel", "J_meV": -0.1}]}, "ground_state": {"method": "r²SCAN", "program": "dft", "energy_above_hull_meV_per_atom": 70, "magnetic_order": "antiferromagnetic", "kind_of_order_is_decided_in_this_method": null}, "notes_on_the_results": {"notes": ["In this calculation it is a metal.", "All of one atom's couplings add up to: V +45.2 meV. In such a sum each counts as positive where it favours this order. The model fades them out between 12 and 24 Å, and each sum is of the faded ones, though the chief couplings are given whole. Pairs that the crystal's symmetry relates have different couplings in this order, which no Heisenberg model on a rigid lattice would give. One cause may be that the order strains the cell, so that the pairs' lengths differ from those listed by up to 0.04 Å. The couplings are therefore averaged, and then add up to: V +23.1 meV. In the model, parallel spins lie 16 meV per spin above this order, with the structure held.", "Cooled in UppASD, the model ends in a spiral or canted state, 7.3 meV per spin below this order. That gain is 38.7% of the cooled state's energy. In that state the V–V pairs at 2.80 Å that are opposed in this order have a mean cosine of +0.50, and the V–V pairs at 2.80 Å that are parallel in this order have a mean cosine of +0.56. That is for the averaged couplings. With those that were calculated, a small turn lowers this order's energy.", "In a classical Monte Carlo (UppASD) the cooled state orders at 61 K, against 146 K in mean field. Since that state isn't the collinear order that was calculated, neither of its temperatures is given as a value. Couplings from small turns may not hold so far from the calculated order, so they suggest only that turning some spins would lower it. Moments this small change their size as they turn, which the model leaves out, so the temperatures may be wrong by a factor of two or more.", "The response is on a k-mesh of 1,183 points, with a smearing of 0.1 eV.", "A metal's distant couplings converge slowly. In our test on 142 metals of up to 16 atoms, by the force theorem, a k-mesh 1.5 times as fine, with the couplings faded out by 36 Å, changed the mean-field temperature by a median 1%. It changed those stiffnesses and magnon speeds that we would give as values by a median 3%, and one in ten by over 14%, and it reversed the order's stability against small turns in 9 of the metals.", "The remaining notes are on the crystal's structure and ground state.", "Whether the kind of order is decided isn't given, since it didn't pass our checks.", "In its magnetic order, a distortion shifts atoms by up to 0.02 Å, which is averaged out in the structure that is given."]}, "run_times": {"this_property": ["r²SCAN single point (10 atoms, 128 k-points, spin-polarised, light settings): 8 s on 4 vCPUs (AMD EPYC).", "r²SCAN single point with exchange couplings (10 atoms, 1,183 k-points, spin-polarised): 34 min on 16 vCPUs (Intel Xeon).", "UppASD, classical Heisenberg Monte Carlo temperature scan with the model's ground state (6 spins and 8,484 couplings per cell, supercells of some thousands of spins): 16 min on 4 vCPUs (AMD EPYC).", "Together these used 10 vCPU-hours."]}}